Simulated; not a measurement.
{"film": "amorphous In–Ga–Zn oxide (In:Ga:Zn = 1:3:2)", "defect": "one H in an oxygen vacancy", "method": "Plane-wave PAW DFT in VASP 6.6.1, with the potentials In_d, Ga_d_GW, Zn, O and H, at 450 eV, in a periodic amorphous cell of about 72 metal atoms, made self-consistent at the one k-point (¼, ¼, ¼). Each run begins with a rough one in PBEsol, which in a charged cell gives a BRMIX warning, as it starts from neutral atoms. Every run is a single point at a structure that r²SCAN relaxed in our DFT code, in a cell that a learned potential had quenched. A defect's structure is a minimum from a search about one site. It needn't be the lowest there, nor its charge the stable one. The cell has one defect for about 100 O, and a uniform background cancels any charge. Its O are matched to the perfect film's by the least movement, which also names any vacant site, and a distance from the defect is from the nearest of that site and its H. r²SCAN and LAK are meta-GGAs, and HSE06 is a screened hybrid. A shift is a core electron's binding energy, as XPS sees it, less its element's mean in the perfect cell. An initial-state shift has no hole, and is that of the depth of r²SCAN's 1s level, for the metals too. A shift with the hole comes from the cost in total energy of taking an electron from one atom's O 1s, In 3d, Ga 2p or Zn 2p shell and out of the cell, while the valence electrons relax, without spin, and the atoms and the other core electrons are held. That cost less the 1s level's depth is set against its mean over eight O, or two atoms of that metal, drawn at random from the perfect cell, and the difference is added to the initial-state shift. A defect's cell is aligned with the perfect one on the levels of the half of the atoms that lie furthest from the defect. The atoms described are any hydroxyl's O, the nearest metal to any H on metal and, where electrons are trapped, the nearby metal or pair of metals whose spheres gain most s electrons in r²SCAN. Beside an H, those must also match the metals that hold the electrons in our DFT code. If that leaves no O or no metal, the most changed one is added, which is that within 4 Å whose 1s level the defect moves most, up or down. In, Ga and Zn count as bonded to O within 2.65, 2.35 and 2.5 Å, and to H within 2.45, 2.2 and 2.25, and H to O within 1.3.", "film's_making": "The film is modelled by 8 cubic, periodic and stoichiometric cells of 168 atoms, with no surface and no hydrogen of their own. A learned potential cooled each from a melt, at 10 K/ps from 1,900 to 700 K, at no pressure. r²SCAN relaxed the cells to zero pressure, though a cube keeps a shear stress of about 1 GPa, and aged them: it put a vacancy (neutral, and +2) or a proton at each O, or a hydride beside each metal atom, relaxed, undid that and relaxed again, and kept any form that was over 0.04 eV lower with no O–O or metal–metal bond. A wider search can still find lower ones. A sputtered or ALD film isn't made so, and its structure may differ.", "known_errors": "An initial-state shift can have the wrong sign beside a defect: in our first 450 or so defects, r²SCAN's hole added 0.4 to 1.0 eV at a hydroxyl, and took 0.3 to 1.0 eV from a metal with trapped electrons, 0.2 ± 0.1 from a hydride's metal and 0.1 ± 0.2 from an O beside a vacancy. Beside a charged defect that was alone, with no free carriers, the shifts would be roughly 0.2 eV higher for each positive charge and lower for each negative one, which can be 100% of them, and that isn't added. The few drawn atoms leave the zero of the shifts with a hole unsure by about 0.04 eV, or 8% of a shift of 0.5 eV. In five defects' cells, a cutoff of 600 eV or four k-points moved r²SCAN's shifts by at most 0.01 eV, or 2% of their mean size. Between gases, such shifts were within about 5% of those of PySCF with all electrons, though each metal had only two or three gases. No larger cell was tried, and no second code has repeated a film.", "lab_check": "Against hydroxyls' measured O 1s shifts in eight crystalline hydroxides and oxyhydroxides, r²SCAN's were 14% (0.16 eV) off on average, mostly too small, which passes our bar of 25%. LAK's and HSE06's were 12% off. In amorphous InGaZnO₄, ZnGa₂O₄ and ZnAl₂O₄, seven separations of O 1s from a metal's line, less the same in that metal's own oxide, were 92% (0.23 eV) off in r²SCAN, which misses that bar, though the sources themselves scatter by 0.1 to 0.3 eV. The shifts of metal–metal bonds in GaSe and InSe had the right sign and were 33% too small, but are too few for a test. No shift at a vacancy or a hydride was checked.", "series": "XPS shifts: single H atoms in oxygen vacancies in amorphous In–Ga–Zn oxide (In:Ga:Zn = 1:3:2)", "cell": {"name": "cell 6, site 142", "atoms_with_no_defect": "In12 Ga36 Zn24 O96", "side_Å": 12.77, "film's_density_g/cm³": 5.48}, "charge": "−1", "hydrogen_is": "H on metal", "metals_about_the_vacant_site_in_the_perfect_film": "Ga2Zn", "atoms_within_4_Å_of_the_defect_or_described_below,_by_their_numbers_in_this_cell,_xyz_in_Å": "the vacant site: 1.51 -0.51 0.70; H 167: 0.00 0.00 0.00; Ga 32: 1.75 -0.41 -0.73; Zn 49: -0.38 -0.59 1.41; Ga 30: 2.83 -1.15 1.43; O 137: 1.36 1.22 -1.68; O 105: 1.08 -1.72 -1.88; Zn 64: 0.76 2.66 -0.57; O 121: -0.16 -2.41 2.19; O 141: -2.20 -0.18 1.96; O 153: 0.16 0.75 3.05; O 104: 2.81 -0.98 3.37; O 119: -1.57 -2.53 -0.51; O 166: -1.37 2.73 -0.12; O 111: 3.44 -0.49 -1.77; O 152: 4.62 -0.68 1.09; O 90: -3.04 -0.01 -1.01; O 87: 3.13 -3.08 1.77; Ga 13: -0.10 -3.01 -1.48; Ga 40: -2.91 1.74 -0.57; Ga 26: 1.33 2.24 2.81; O 144: 3.10 1.83 2.76; O 124: 1.03 3.22 1.31; Zn 56: 1.18 -0.52 4.35; O 123: 3.90 1.95 -0.86; Ga 28: -1.48 -3.28 1.19; Ga 19: 5.01 0.83 0.08; Zn 68: -3.65 -1.02 0.53; Zn 54: 2.06 -4.33 0.73; O 147: -1.99 1.82 -2.80; Ga 12: -1.74 0.90 3.41; O 81: 0.38 -4.23 -0.17", "about_this_form": ["Its H is bonded as at charge +1, and metals nearby trap the two further electrons. Except in Ga-rich films with no In, such forms nearly always lie over their site's form at +1 in HSE06, even with the Fermi level at the conduction edge."], "atoms": [{"line": "O 1s of atom 111", "is": "the most changed O within 4 Å", "neighbours_(and_how_many_O_each_metal_has)": "Zn at 1.89 Å (4 O), Ga at 1.90 Å (5 O), Ga at 1.99 Å (3 O)", "from_the_defect_Å": 3.13, "in_the_perfect_film": "Ga at 1.86 Å (4 O), Zn at 1.92 Å (4 O), Ga at 1.99 Å (4 O)", "moved_from_there_Å": 0.09, "initial-state_shift_in_r²SCAN_eV": -0.6, "of_which_the_change_from_the_perfect_film_eV": -0.57, "shift_with_the_hole_eV": {"r²SCAN": -0.76, "LAK": -0.78, "HSE06": -0.81}}, {"line": "Zn 2p of atom 49", "is": "the nearest metal to an H on metal", "neighbours": "O at 1.95, 1.99 and 2.19 Å; H at 1.57 Å; nearest metal Ga at 2.84 Å", "from_the_defect_Å": 1.57, "in_the_perfect_film": "O at 1.92, 1.95, 1.96 and 2.12 Å; nearest metal Ga at 2.81 Å", "moved_from_there_Å": 0.33, "initial-state_shift_in_r²SCAN_eV": 0.34, "of_which_the_change_from_the_perfect_film_eV": 0.08, "shift_with_the_hole_eV": {"r²SCAN": -0.06, "LAK": -0.07, "HSE06": -0.13}}, {"line": "Ga 2p of atom 30", "is": "a metal with a share of the trapped electrons", "neighbours": "O at 1.88, 1.95 and 1.98 Å; nearest metal Ga at 2.52 Å", "from_the_defect_Å": 1.64, "in_the_perfect_film": "O at 1.83, 1.84, 1.86 and 1.90 Å; nearest metal Ga at 2.82 Å", "moved_from_there_Å": 0.29, "s_electrons_gained_in_r²SCAN": 0.13, "initial-state_shift_in_r²SCAN_eV": 0.08, "of_which_the_change_from_the_perfect_film_eV": -0.33, "shift_with_the_hole_eV": {"r²SCAN": -0.34, "LAK": -0.32, "HSE06": -0.34}}], "other_atoms_within_4_Å": {"columns": "the atom (and its neighbours), its distance from the defect in Å, its initial-state shift in r²SCAN, and the change in that from the perfect film, in eV", "rows": ["Ga 32 (3 O and 1 H, was 4 O) 1.45 0.01 0.07", "O 137 (InGa2Zn, was InGaZn) 2.48 -0.10 -0.20", "O 105 (Ga2Zn) 2.77 -0.07 -0.19", "Zn 64 (5 O) 2.82 0.04 -0.03", "O 121 (Ga2Zn) 2.93 -0.26 -0.01", "O 141 (GaZn3) 2.95 -0.64 -0.28", "O 153 (Ga2Zn2) 2.98 0.61 -0.02", "O 104 (Ga2Zn2) 3.01 0.07 -0.20", "O 119 (Ga2Zn) 3.03 -0.06 -0.08", "O 166 (GaZn3) 3.06 -0.06 -0.07", "O 152 (InGa2) 3.14 0.01 -0.51", "O 90 (InGaZn) 3.20 -0.55 -0.03", "O 87 (Ga2Zn2) 3.22 0.24 -0.22", "Ga 13 (4 O) 3.36 0.12 -0.09", "Ga 40 (4 O, was 5 O) 3.44 -0.31 -0.02", "Ga 26 (4 O) 3.47 0.00 -0.01", "O 144 (GaZn2) 3.50 -0.45 -0.07", "O 124 (Ga2Zn) 3.63 -0.08 -0.03", "Zn 56 (4 O) 3.66 0.04 -0.05", "O 123 (InGa2) 3.77 -0.38 -0.34", "Ga 28 (4 O) 3.79 0.04 -0.03", "Ga 19 (4 O) 3.80 -0.18 -0.26", "Zn 68 (5 O) 3.82 -0.35 -0.04", "Zn 54 (4 O) 3.86 0.12 -0.07", "O 147 (In2Ga, was In2Ga2) 3.89 -0.26 -0.04", "Ga 12 (4 O) 3.93 0.05 -0.06", "O 81 (GaZn2) 3.98 0.27 -0.02"]}, "initial-state_shifts_in_r²SCAN_of_the_cell's_95_O": {"mean_change_from_the_perfect_film_of_the_17_within_4_Å_eV": -0.17, "greatest_eV": {"here": 0.71, "at_the_same_sites_in_the_perfect_film": 0.73}, "number_over_+0.8_eV": {"here": 0, "at_the_same_sites_in_the_perfect_film": 0}}, "rough_addition_to_the_shifts_beside_the_defect_if_it_were_alone,_with_no_background_or_free_carriers,_as_a_point_charge_in_the_film's_calculated_static_permittivity_eV": -0.23, "mean_seconds_for_one_hole_on_16_vCPUs,_with_the_last_two_starting_from_r²SCAN's_orbitals": {"the start in PBEsol": 258, "r²SCAN": 454, "LAK": 416, "HSE06": 3070}, "run_times": ["r²SCAN ground state, with core levels and field gradients, in VASP, 2 runs (168 atoms): 609 to 1,169 s each on 16 vCPUs (AMD EPYC, Intel Xeon).", "single points with a core hole in r²SCAN, then LAK, then HSE06, in VASP, 3 runs (168 atoms): 3,101 to 5,292 s each on 16 vCPUs (AMD EPYC).", "LAK ground state, with core levels and field gradients, in VASP (168 atoms): 962 s on 16 vCPUs (AMD EPYC).", "HSE06 ground state, with core levels and field gradients, in VASP (168 atoms): 2,634 s on 16 vCPUs (AMD EPYC)."]}